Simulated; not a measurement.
{"formula": "TiAt2", "space_group": "P-3m1", "property": "lattice thermal conductivity", "of": {"temperature_K": 600}, "method": {"name": "the phonons' Boltzmann equation with three-phonon, four-phonon and isotope scattering but none by spins, and wave-like tunnelling between branches, on forces from r²SCAN+rVV10", "program": "The DFT code, phono3py 4.13 and FourPhonon 1.3, with our own scripts for the force constants", "known_error": "In our tests near 300 K, some in PBEsol, crystals that were too anharmonic for this method or had imaginary modes came out at 0.3 to 4 times the measured value."}, "notes": ["At is taken as one isotope, and the defects that radioactive decay leaves in a real crystal, which lower its conductivity, are left out.", "Wavevectors q are in the reciprocal axes of the conventional cell.", "The vibrations are calculated without spin–orbit coupling, which can shift them with such heavy atoms.", "The remaining notes are on the crystal's structure and ground state.", "Nearly all the compounds of At from which the hull is built are copies of like elements' compounds, so a missing competing phase is likelier than usual.", "Spin–orbit coupling, left out unless a result names it, is strong in At. In our r²SCAN tests it raised four astatides' formation energies by 0.2 eV per At atom, lowered KAtF₄'s by as much, and narrowed the astatides' gaps by up to 0.9 eV.", "A non-collinear magnetic order, of which none was calculated, may be lower.", "Without a U, the gap in r²SCAN+rVV10 of a compound with moments on an open d shell can be several times too narrow.", "r²SCAN+rVV10 can choose the wrong magnetic order, or give one to a crystal that really has none."], "caution": "Some of these results are doubtful; see the notes after them.", "structure": {"cell": {"a": 4.233, "c": 6.988}, "sites": [["Ti", "1a", 0, 0, 0], ["At", "2d", "1/3", "2/3", 0.2485]], "relaxed_in": "r²SCAN+rVV10", "starting_structure": "a guess, made by putting other elements into another crystal's structure, with its cell estimated from like compounds, by learned potentials and a fit to DFT's volumes"}, "values": {"conductivity_W_per_m_K": null}, "ground_state": {"method": "r²SCAN+rVV10", "program": "dft", "energy_above_hull_meV_per_atom": 0, "magnetic_order": "antiferromagnetic"}, "notes_on_the_results": {"notes": ["The conductivity isn't settled, since in displacements as large as thermal motion's at 600 K the cubic forces are 32.1% of the harmonic ones, and we trust force constants of the lattice at rest only up to 30%. Its phonons' widths are on average 3.2% of their frequencies. The fitted force constants give no imaginary phonon.", "The solution itself came to 1.26 W/(m K), as a mean over directions. That and the figures below may be far off, and count as no values. In our tests, crystals that were too anharmonic mostly came out at 0.4 to 0.9 times their measured conductivities, but CuI at 4 times. The force constants were fitted to the forces in 88 randomly displaced supercells, with Born charges found by perturbation theory with PBEsol+U, on the crystal as relaxed in that, with a U of 4 eV on Ti.", "By direction, the solution came to 1.71 W/(m K) in the plane of a and b, and 0.35 along c. Across weak bonds the value is the least sure: in three layered crystals, other random supercells moved it by 11 to 24%, and the ratio of the best direction to the worst by up to 37%.", "The forces are those of the antiferromagnetic state that was calculated, at 0 K. Its spins then have less symmetry than the crystal, so the fit averages the force constants over their domains, and misses the harmonic forces by 2.7%. Heat that the spins carry is left out, and so is their scattering of phonons. That scattering would lower the lattice's part, above all where the spins are disordered. In our test at 300 K, MnF₂, MnO and MnTe, and NiO and Fe₂O₃ with a U, came out at 0.7 to 1.4 times their measured conductivities, but Cr₂O₃ at 3.4 times.", "The heat capacity is 1.14 MJ/(m³ K). In displacements as large as classical thermal motion's, the cubic forces are 32% of the harmonic ones. The strongest bonds set that figure, which says little of a loosely held atom. Over all the modes, most of which carry little heat, the phonons' widths are on average 3.2% of their frequencies, and would be 1.1% without four-phonon scattering. Four-phonon collisions make 26% of the scattering of those that carry the heat.", "Half of the heat is carried by phonons below 35 cm⁻¹, and nine tenths below 60, in a spectrum that reaches 205 and whose widest gap runs from 85 to 160. Half is carried by free paths of over 11 nm, in modes that hold 6.2% of the heat capacity. Half is carried by phonons that are faster than 1.2 km/s, and half by those that live longer than 7.8 ps. These medians follow whichever modes still carry the heat, so more scattering can raise them. Those figures are of the mean over directions. In the worst one, half of the heat is carried by modes that hold 0.93% of the heat capacity, and the carriers' velocities have a median component that way of 0.63 km/s, and their lifetimes a median of 11 ps. In the best, those are 4.2%, 0.95 km/s and 7.7 ps.", "By frequency, in steps of 10 cm⁻¹ from zero, the shares of the heat are 5, 14, 21, 22, 19, 10, 3 and 3%, with 4% above 80. By branch, counted from the lowest at each wavevector, the first 6 carry 27, 35, 28, 2, 3 and 1%, and the other 3 together 3%.", "These are the 8 modes with the largest shares of the heat on this mesh of 5,733 wavevectors, each with its number of equivalent wavevectors, its frequency, speed and lifetime, and their joint share: branch 3 at q = (1/21, 0, 0), ×6, 10 cm⁻¹, 2.3 km/s, 38 ps, 1.4%; branch 3 at q = (1/21, 0, 1/13), ×6, 11 cm⁻¹, 2.0 km/s, 41 ps, 0.9%; branch 2 at q = (1/21, 0, 0), ×6, 6 cm⁻¹, 1.4 km/s, 57 ps, 0.8%; branch 1 at q = (0, 1/21, 1/13), ×6, 6 cm⁻¹, 1.2 km/s, 94 ps, 0.7%; branch 3 at q = (0, 0, 1/13), ×2, 7 cm⁻¹, 1.9 km/s, 93 ps, 0.7%; branch 3 at q = (1/21, 1/21, 1/13), ×12, 18 cm⁻¹, 2.2 km/s, 13 ps, 0.6%; branch 2 at q = (0, 1/21, 1/13), ×6, 7 cm⁻¹, 1.3 km/s, 64 ps, 0.6%; branch 3 at q = (0, 1/21, 1/13), ×6, 12 cm⁻¹, 2.2 km/s, 15 ps, 0.4%. The modes nearest Γ also stand for the longer waves that the mesh misses, so their shares, and those of the lowest frequencies, depend on the mesh. The four-phonon rates are sampled at random, so the lifetime and share of a mode that is scattered mostly that way can be far off.", "It would be 81% higher without four-phonon scattering, the same with one isotope of each element, and 11% lower by relaxation times, which treat every collision as resisting the flow. The rise without four-phonon scattering is more than those collisions' share suggests, partly since it rests on modes with little other scattering, which are sampled coarsely. Tunnelling between modes gives 3% of it, or 0.04 W/(m K), which is left out of the shares of the heat above. Our own correction for the longest sound waves, which phono3py's mesh samples poorly, gives 3% of the conductivity. In grains of 100 nm, whose walls scatter every phonon, it is 1.10 W/(m K), or 87% as much. That includes 0.04 W/(m K) of tunnelling, which was calculated again with the walls' scattering added to the modes' widths. Of the heat in those grains, tunnelling aside, half is carried below 36 cm⁻¹ and nine tenths below 65, and the lowest three branches carry 89%. With tunnelling, the conductivity within such a grain is 1.51 W/(m K) along a, 1.51 along b and 0.28 along c. Tunnelling isn't calculated again for the mean values without four-phonon scattering and with one isotope of each element, but is held at 0.04 W/(m K).", "By the fitted force constants, the lowest optical mode at Γ is 64 cm⁻¹, moving the atoms mostly perpendicular to c, with 100% of its kinetic energy on At; and the lowest mode of the waves that double the cell, at A, is 15 cm⁻¹, moving the atoms mostly perpendicular to c, with 90% of its kinetic energy on At and 10% on Ti. Under 40 cm⁻¹ the fit can be off by tens of cm⁻¹, and can hide a weak instability. A mode can be low because its atoms are heavy, so these shares needn't show which atom is held most loosely.", "A separate calculation of its harmonic spectrum, by frozen waves, found no imaginary mode at its own wavevectors.", "The remaining notes are on the crystal's structure and ground state.", "In its magnetic order, a distortion strains the crystal by up to 0.2%, which is averaged out in the structure that is given."]}, "run_times": {"this_property": ["Drawing of randomly displaced supercells: 1 s on 4 vCPUs (AMD EPYC).", "r²SCAN+rVV10 single point, 93 runs (spin-polarised): from 80 s (18 atoms, 2×2×2 k-mesh) to 46 min (30 atoms, 8 k-points) on 16 vCPUs, summing to 9.0 h.", "r²SCAN+rVV10 single point, 3 runs (30 atoms, 2×2×2 k-mesh, spin-polarised): 14 to 32 min each on 32 vCPUs (Intel Xeon), summing to 64 min.", "r²SCAN+rVV10 single point, with its SCF unconverged, 4 runs (30 atoms, spin-polarised): from 6.0 min to 15 min (both of those: 2×2×2 k-mesh) on 16 vCPUs, summing to 40 min.", "PBEsol+U single point, 4 runs (6 atoms, spin-polarised): from 9 s (24 k-points, light settings) to 21 s (48 k-points) on 4 vCPUs (Intel Xeon), summing to 63 s.", "PBEsol+U search for the lowest filling of the orbitals, 2 runs (6 atoms, spin-polarised, light settings): 13 s (12 k-points) and 37 s (18 k-points) on 4 vCPUs (Intel Xeon).", "PBEsol+U relaxation (6 atoms, 48 k-points, spin-polarised, 25 steps): 5.8 min on 4 vCPUs (Intel Xeon).", "PBEsol+U relaxation (6 atoms, 168 k-points, spin-polarised, 6 steps): 34 s on 16 vCPUs (AMD EPYC).", "PBEsol+U single point with band energies (6 atoms, 168 k-points, bands at 95 k-points, spin-polarised): 10 s on 16 vCPUs (AMD EPYC).", "PBEsol+U single point with band energies (6 atoms, 168 k-points, bands at 38 k-points, spin-polarised): 43 s on 4 vCPUs (Intel Xeon).", "PBEsol+U DFPT permittivity and Born charges with their ground state, 2 runs (6 atoms, spin-polarised): 1.9 min (72 k-points, 144-point k-mesh for the field's response in a reduced basis) and 10 min (240 k-points, 768-point k-mesh for the field's response in a reduced basis) on 16 vCPUs.", "phono3py and FourPhonon, phonon Boltzmann transport with three-phonon scattering and randomly sampled four-phonon processes, after a fit of force constants to given forces (3 atoms, 5,733 three-phonon q-points): 5.7 min on 16 vCPUs (AMD EPYC).", "Together these used 194 vCPU-hours."]}}